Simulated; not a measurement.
{"material": "amorphous Al₀.₉Hf₀.₁O₁.₅₅ on Si₃Ge", "family": "amorphous insulators on silicon, germanium and other cubic channels", "design": {"channel": "Si3Ge", "host": "Al", "guest": "Hf", "share": 0.1, "nitrogen": 0}, "what": "one periodic stack of amorphous Al₀.₉Hf₀.₁O₁.₅₅ and Si₃Ge(001), with two interfaces", "formula": "Al48Hf5Ge24O98Si64", "method": "A stack is periodic, with two abrupt interfaces on Si₃Ge(001), and has no native oxide, interlayer, hydrogen or fixed charge. The insulator has just enough extra anions to take the electrons of the faces' cut bonds. The channel is an unstrained, ordered cell of eight atoms, and not a random alloy. The insulator was melted and quenched between the faces by the learned potential PET-MAD, with every mass set to 25 u, under restraints that keep the channel whole, its back bonds free of anions, the anions apart and the film unpolarised. Then r²SCAN relaxed it for up to about eight steps at one k-point, with the channel's inner planes held, and lined up the two sides by the potentials at their atoms. The insulator's edges are medians over 6 cells of the glass alone, which PET-MAD quenched and r²SCAN relaxed. They are from PBE0 with 1/ε∞ of exact exchange, in one snapshot of PET-MAD's zero-point and 300 K vibrations. The channel's edges are HSE06's at r²SCAN's lattice, with the valence edge raised as spin–orbit coupling raises r²SCAN's. The code is our DFT code, but for the channel's lattice and spin–orbit shift and the glass's ε∞, which are VASP's.", "check_against_measurements": {"summary": "This method failed its check, against internal photoemission from one group on 12 channels and photoemission from seven groups on silicon. Between channels, a change in the insulator's conduction edge over the channel's valence edge was 0.68 eV off (root mean square), where 0.5 was allowed and predicting no change gives 0.70. A change of insulator was 0.69 eV off for electrons, against 0.64, and 0.87 for holes, against 0.92. Without silica, both were about twice as far off as predicting no change. Against internal photoemission, the conduction edges of insulators other than silica lay 0.5 eV too low on silicon, on average, and 0.5 eV too high on germanium. Barriers for holes were 0.7 eV too high on average, and Al₂O₃'s and HfO₂'s on silicon 0.9 to 2.3 eV too high. Nine of the alloy channels weren't compared, SiGe among them. The channel's gap, which the barrier for electrons subtracts, is unchecked, as are the density, the permittivity and the bonds.", "properties": {}}, "caveats": ["The potential feels no long-range field, and it sets where the ions near the interface end up, and so the interface's dipole. Melting eight pairs again in r²SCAN moved their mean barriers by up to 0.7 eV, and the standard errors leave that out.", "A stack has a gap if r²SCAN gives it over 0.3 eV at its one k-point. The others are averaged in, and the mean is unsound if they are the majority.", "By our own rule, a cell is partly crystallised if its cations' strongest Bragg peak is over half a perfect crystal's. Glassy ones have 0.15 to 0.4 of it, and some lie between.", "The hybrid's gaps of these glasses can miss those of real films by about 2 eV either way. Silica's is 9.9 eV against a measured 8.9 (Afanas'ev and Stesmans, 2000)."], "against_photoemission": "This very pair wasn't compared. In the check's Al₂O₃ on Si, the insulator's conduction edge over the channel's valence edge is 1.37 eV below the median of 4 series of measurements (whose values span 0.6 eV), and the barrier for holes is 1.87 eV above the median of 6 series of measurements (whose values span 1.0 eV). This design may miss by another amount.", "this_stack": {"electron_barrier_ev": null, "hole_barrier_ev": null, "r2scan_gap_at_one_k_point_ev": 1.064}, "mean_of_all_stacks": {"electron_barrier_ev": null, "hole_barrier_ev": null, "percent_with_a_gap": 100.0}, "partly_crystallised": false, "strongest_bragg_peak_of_the_cations": 0.248, "mean_atom_of_the_channel_faces": {"bonds_to_insulator_anions": 2.062, "bonds_to_insulator_cations": 0.0, "bonds_along_the_face": 0.0, "share_with_under_four_bonds": 0.0}, "largest_force_left_ev_angstrom": 0.074, "quench_ps": 13.8, "structure_from_learned_potential": {"lattice_angstrom": [[10.99, 0.0, 0.0], [0.0, 10.99, 0.0], [0.0, 0.0, 30.811]], "sites_fractional": [["Si", 0.9801, 0.9823, 0.4509], ["Si", 0.2746, 0.2781, 0.4449], ["Si", 0.0099, 0.517, 0.4404], ["Si", 0.2179, 0.7148, 0.4573], ["Si", 0.5291, 0.0073, 0.4434], ["Si", 0.7131, 0.2268, 0.4474], ["Si", 0.4811, 0.4802, 0.4495], ["Si", 0.7801, 0.7727, 0.4484], ["Ge", 0.1298, 0.378, 0.3998], ["Si", 0.3788, 0.123, 0.4049], ["Ge", 0.1249, 0.8694, 0.4085], ["Si", 0.3728, 0.6273, 0.4081], ["Ge", 0.6158, 0.3724, 0.4021], ["Si", 0.8757, 0.1291, 0.4066], ["Ge", 0.6364, 0.8696, 0.4003], ["Si", 0.8777, 0.6348, 0.3998], ["Si", 0.9989, 0.249, 0.3585], ["Ge", 0.2494, 0.9985, 0.36], ["Si", 0.0041, 0.7539, 0.3567], ["Ge", 0.2563, 0.5071, 0.3565], ["Si", 0.4956, 0.2465, 0.3566], ["Ge", 0.7565, 0.0055, 0.3567], ["Si", 0.4977, 0.7479, 0.3593], ["Ge", 0.7495, 0.5013, 0.358], ["Si", 0.1236, 0.1264, 0.3121], ["Si", 0.3764, 0.3736, 0.3121], ["Si", 0.1236, 0.6264, 0.3121], ["Si", 0.3764, 0.8736, 0.3121], ["Si", 0.6236, 0.1264, 0.3121], ["Si", 0.8764, 0.3736, 0.3121], ["Si", 0.6236, 0.6264, 0.3121], ["Si", 0.8764, 0.8736, 0.3121], ["Si", 0.9986, 0.0014, 0.2685], ["Si", 0.2514, 0.2486, 0.2685], ["Si", 0.9986, 0.5014, 0.2685], ["Si", 0.2514, 0.7486, 0.2685], ["Si", 0.4986, 0.0014, 0.2685], ["Si", 0.7514, 0.2486, 0.2685], ["Si", 0.4986, 0.5014, 0.2685], ["Si", 0.7514, 0.7486, 0.2685], ["Ge", 0.1236, 0.3736, 0.2239], ["Si", 0.3764, 0.1264, 0.2239], ["Ge", 0.1236, 0.8736, 0.2239], ["Si", 0.3764, 0.6264, 0.2239], ["Ge", 0.6236, 0.3736, 0.2239], ["Si", 0.8764, 0.1264, 0.2239], ["Ge", 0.6236, 0.8736, 0.2239], ["Si", 0.8764, 0.6264, 0.2239], ["Si", 0.9986, 0.2486, 0.1783], ["Ge", 0.2514, 0.0014, 0.1783], ["Si", 0.9986, 0.7486, 0.1783], ["Ge", 0.2514, 0.5014, 0.1783], ["Si", 0.4986, 0.2486, 0.1783], ["Ge", 0.7514, 0.0014, 0.1783], ["Si", 0.4986, 0.7486, 0.1783], ["Ge", 0.7514, 0.5014, 0.1783], ["Si", 0.1236, 0.1264, 0.1338], ["Si", 0.3764, 0.3736, 0.1338], ["Si", 0.1236, 0.6264, 0.1338], ["Si", 0.3764, 0.8736, 0.1338], ["Si", 0.6236, 0.1264, 0.1338], ["Si", 0.8764, 0.3736, 0.1338], ["Si", 0.6236, 0.6264, 0.1338], ["Si", 0.8764, 0.8736, 0.1338], ["Si", 0.0018, 0.0026, 0.087], ["Si", 0.2613, 0.2407, 0.0883], ["Si", 0.0037, 0.4986, 0.09], ["Si", 0.2484, 0.751, 0.09], ["Si", 0.5111, 0.9929, 0.0915], ["Si", 0.7478, 0.2483, 0.087], ["Si", 0.4955, 0.5032, 0.0905], ["Si", 0.7562, 0.7449, 0.0916], ["Ge", 0.1297, 0.3653, 0.0452], ["Si", 0.4019, 0.1193, 0.0462], ["Ge", 0.1289, 0.8725, 0.0418], ["Si", 0.3777, 0.6322, 0.0462], ["Ge", 0.6084, 0.3751, 0.0436], ["Si", 0.8776, 0.1256, 0.0403], ["Ge", 0.6336, 0.8646, 0.0462], ["Si", 0.8962, 0.6435, 0.0475], ["Si", 0.9793, 0.279, 0.9994], ["Ge", 0.2917, 0.9762, 0.0026], ["Si", 0.0117, 0.756, 0.9907], ["Ge", 0.2298, 0.523, 0.0022], ["Si", 0.4947, 0.2464, 0.9922], ["Ge", 0.7807, 0.9632, 0.9984], ["Si", 0.4932, 0.7604, 0.0008], ["Ge", 0.7659, 0.5056, 0.011], ["O", 0.3494, 0.8453, 0.8448], ["Al", 0.8653, 0.9587, 0.7372], ["O", 0.934, 0.0701, 0.7024], ["O", 0.7903, 0.6601, 0.7209], ["O", 0.7064, 0.0244, 0.7438], ["O", 0.1787, 0.1342, 0.6579], ["O", 0.825, 0.8408, 0.8934], ["Hf", 0.3482, 0.4608, 0.8872], ["O", 0.957, 0.1982, 0.8574], ["O", 0.1935, 0.3874, 0.846], ["Al", 0.951, 0.2961, 0.5963], ["Al", 0.2442, 0.7378, 0.8259], ["Al", 0.9645, 0.805, 0.8109], ["O", 0.348, 0.6735, 0.777], ["Al", 0.0334, 0.1655, 0.9089], ["O", 0.7644, 0.2345, 0.7949], ["Al", 0.8187, 0.4193, 0.6771], ["Al", 0.2159, 0.2566, 0.6102], ["Al", 0.4713, 0.5638, 0.7902], ["O", 0.3736, 0.2219, 0.8064], ["O", 0.0197, 0.3431, 0.5446], ["O", 0.7611, 0.5336, 0.9522], ["O", 0.1798, 0.8385, 0.784], ["Al", 0.7278, 0.0726, 0.8009], ["Al", 0.4464, 0.2902, 0.5835], ["O", 0.6148, 0.2673, 0.8607], ["O", 0.1653, 0.6364, 0.6151], ["Hf", 0.0622, 0.5147, 0.8297], ["O", 0.4877, 0.9198, 0.4838], ["O", 0.1541, 0.5164, 0.7685], ["O", 0.1839, 0.1694, 0.891], ["O", 0.0052, 0.5166, 0.9012], ["O", 0.5632, 0.3803, 0.566], ["Al", 0.3956, 0.7889, 0.7293], ["O", 0.8757, 0.881, 0.4638], ["O", 0.2271, 0.6188, 0.8727], ["Al", 0.5418, 0.741, 0.6001], ["O", 0.6096, 0.7468, 0.6526], ["Hf", 0.5157, 0.043, 0.7402], ["O", 0.2149, 0.5193, 0.5338], ["Al", 0.0041, 0.0674, 0.8266], ["Al", 0.774, 0.5505, 0.6024], ["O", 0.7014, 0.0018, 0.9515], ["Hf", 0.6206, 0.6023, 0.701], ["O", 0.0076, 0.2824, 0.9467], ["O", 0.1064, 0.6166, 0.4622], ["Al", 0.7165, 0.288, 0.7432], ["O", 0.0434, 0.7439, 0.6867], ["O", 0.436, 0.6352, 0.7063], ["O", 0.8676, 0.6591, 0.6288], ["Al", 0.3242, 0.1514, 0.9215], ["O", 0.5247, 0.9012, 0.5847], ["O", 0.7908, 0.5003, 0.5444], ["Al", 0.7854, 0.5931, 0.7756], ["Al", 0.4155, 0.2864, 0.7565], ["O", 0.9444, 0.1421, 0.6242], ["Al", 0.9743, 0.8884, 0.9072], ["Al", 0.1644, 0.1038, 0.5207], ["O", 0.0136, 0.9182, 0.8502], ["Al", 0.7225, 0.9662, 0.8983], ["O", 0.1008, 0.3593, 0.623], ["O", 0.5607, 0.6883, 0.9628], ["O", 0.3948, 0.8582, 0.9834], ["O", 0.7816, 0.2567, 0.6889], ["Al", 0.0805, 0.0499, 0.6182], ["Al", 0.8857, 0.7231, 0.6793], ["O", 0.1591, 0.1043, 0.81], ["O", 0.2901, 0.0142, 0.5316], ["O", 0.1251, 0.9024, 0.621], ["O", 0.2619, 0.7506, 0.5093], ["O", 0.3762, 0.3767, 0.4633], ["O", 0.5524, 0.0524, 0.809], ["O", 0.6428, 0.6433, 0.5753], ["O", 0.9312, 0.4348, 0.4726], ["O", 0.2963, 0.3108, 0.5635], ["Al", 0.0818, 0.1348, 0.7092], ["O", 0.2535, 0.04, 0.9538], ["Al", 0.6639, 0.8812, 0.6782], ["O", 0.8861, 0.0279, 0.7905], ["O", 0.6202, 0.1151, 0.4621], ["O", 0.7518, 0.0782, 0.8593], ["O", 0.6934, 0.0239, 0.6469], ["O", 0.6141, 0.8737, 0.8676], ["Al", 0.3417, 0.138, 0.6707], ["O", 0.9742, 0.033, 0.9277], ["O", 0.818, 0.8692, 0.6895], ["O", 0.9031, 0.5034, 0.8004], ["Al", 0.4843, 0.1855, 0.8478], ["O", 0.5475, 0.8641, 0.7189], ["O", 0.5485, 0.5339, 0.4914], ["O", 0.0437, 0.0364, 0.4944], ["O", 0.2546, 0.5138, 0.9441], ["O", 0.9651, 0.8398, 0.7551], ["O", 0.7384, 0.4436, 0.7321], ["O", 0.8134, 0.7357, 0.811], ["O", 0.9734, 0.4807, 0.691], ["Al", 0.5572, 0.0364, 0.6146], ["O", 0.4033, 0.4442, 0.7551], ["O", 0.3881, 0.7189, 0.579], ["Al", 0.0876, 0.4278, 0.7269], ["Al", 0.2365, 0.2334, 0.841], ["Al", 0.127, 0.6151, 0.9221], ["Al", 0.8919, 0.4329, 0.9311], ["Al", 0.7886, 0.2404, 0.8543], ["O", 0.5264, 0.4567, 0.9213], ["O", 0.3533, 0.1673, 0.7253], ["Al", 0.2964, 0.5552, 0.7328], ["O", 0.5642, 0.2353, 0.7433], ["O", 0.6071, 0.237, 0.9585], ["O", 0.4624, 0.0387, 0.6627], ["O", 0.368, 0.2562, 0.6342], ["O", 0.0688, 0.6934, 0.8272], ["Al", 0.2516, 0.6433, 0.562], ["O", 0.3762, 0.2781, 0.8822], ["Al", 0.6706, 0.5901, 0.5215], ["O", 0.6161, 0.6023, 0.7721], ["O", 0.2558, 0.7925, 0.6976], ["O", 0.8721, 0.4176, 0.6218], ["O", 0.6839, 0.5013, 0.6531], ["Al", 0.8699, 0.3745, 0.5201], ["Al", 0.232, 0.9901, 0.778], ["Al", 0.0908, 0.5072, 0.6468], ["O", 0.7256, 0.7103, 0.4907], ["O", 0.0869, 0.2735, 0.7332], ["O", 0.8175, 0.2576, 0.5649], ["O", 0.0996, 0.6199, 0.9845], ["O", 0.4359, 0.066, 0.8842], ["O", 0.1457, 0.0002, 0.7293], ["O", 0.1366, 0.1422, 0.5764], ["Al", 0.8255, 0.119, 0.6629], ["O", 0.3759, 0.9399, 0.7593], ["O", 0.1984, 0.2442, 0.4912], ["Al", 0.7273, 0.754, 0.8592], ["O", 0.8938, 0.8514, 0.9815], ["Al", 0.6252, 0.3307, 0.913], ["O", 0.0538, 0.7661, 0.9338], ["Al", 0.1132, 0.8345, 0.7302], ["Al", 0.1754, 0.3719, 0.5305], ["Al", 0.6227, 0.5862, 0.9262], ["O", 0.4462, 0.5229, 0.8418], ["Al", 0.1603, 0.771, 0.6486], ["O", 0.6731, 0.6203, 0.8759], ["Al", 0.6658, 0.2674, 0.551], ["Hf", 0.3919, 0.8774, 0.5335], ["O", 0.5542, 0.1585, 0.5779], ["O", 0.369, 0.2561, 0.9657], ["Al", 0.4723, 0.935, 0.8533], ["O", 0.7314, 0.2928, 0.4953], ["O", 0.2045, 0.4938, 0.69], ["O", 0.7898, 0.342, 0.9008], ["O", 0.886, 0.3973, 0.9918]]}, "structure_after_r2scan": {"lattice_angstrom": [[10.99, 0.0, 0.0], [0.0, 10.99, 0.0], [0.0, 0.0, 30.811]], "sites_fractional": [["Si", 0.9757, 0.9838, 0.4498], ["Si", 0.27, 0.2807, 0.4447], ["Si", 0.005, 0.5185, 0.4394], ["Si", 0.2132, 0.7158, 0.4551], ["Si", 0.5222, 0.0111, 0.4413], ["Si", 0.7078, 0.2278, 0.4462], ["Si", 0.477, 0.4819, 0.4481], ["Si", 0.7762, 0.7743, 0.4475], ["Ge", 0.1252, 0.3785, 0.3996], ["Si", 0.3728, 0.126, 0.4043], ["Ge", 0.121, 0.8715, 0.4078], ["Si", 0.3699, 0.6292, 0.4077], ["Ge", 0.6133, 0.3742, 0.4013], ["Si", 0.8726, 0.1314, 0.4068], ["Ge", 0.6316, 0.8711, 0.4001], ["Si", 0.8738, 0.6362, 0.3994], ["Si", 0.9973, 0.2479, 0.3579], ["Ge", 0.2479, 0.9982, 0.3591], ["Si", 0.0024, 0.7528, 0.3562], ["Ge", 0.2552, 0.5064, 0.3563], ["Si", 0.4943, 0.2465, 0.356], ["Ge", 0.7557, 0.0052, 0.3565], ["Si", 0.4965, 0.7474, 0.3586], ["Ge", 0.7491, 0.5014, 0.3572], ["Si", 0.1236, 0.1264, 0.3121], ["Si", 0.3764, 0.3736, 0.3121], ["Si", 0.1236, 0.6264, 0.3121], ["Si", 0.3764, 0.8736, 0.3121], ["Si", 0.6236, 0.1264, 0.3121], ["Si", 0.8764, 0.3736, 0.3121], ["Si", 0.6236, 0.6264, 0.3121], ["Si", 0.8764, 0.8736, 0.3121], ["Si", 0.9986, 0.0014, 0.2685], ["Si", 0.2514, 0.2486, 0.2685], ["Si", 0.9986, 0.5014, 0.2685], ["Si", 0.2514, 0.7486, 0.2685], ["Si", 0.4986, 0.0014, 0.2685], ["Si", 0.7514, 0.2486, 0.2685], ["Si", 0.4986, 0.5014, 0.2685], ["Si", 0.7514, 0.7486, 0.2685], ["Ge", 0.1236, 0.3736, 0.2239], ["Si", 0.3764, 0.1264, 0.2239], ["Ge", 0.1236, 0.8736, 0.2239], ["Si", 0.3764, 0.6264, 0.2239], ["Ge", 0.6236, 0.3736, 0.2239], ["Si", 0.8764, 0.1264, 0.2239], ["Ge", 0.6236, 0.8736, 0.2239], ["Si", 0.8764, 0.6264, 0.2239], ["Si", 0.9986, 0.2486, 0.1783], ["Ge", 0.2514, 0.0014, 0.1783], ["Si", 0.9986, 0.7486, 0.1783], ["Ge", 0.2514, 0.5014, 0.1783], ["Si", 0.4986, 0.2486, 0.1783], ["Ge", 0.7514, 0.0014, 0.1783], ["Si", 0.4986, 0.7486, 0.1783], ["Ge", 0.7514, 0.5014, 0.1783], ["Si", 0.1236, 0.1264, 0.1338], ["Si", 0.3764, 0.3736, 0.1338], ["Si", 0.1236, 0.6264, 0.1338], ["Si", 0.3764, 0.8736, 0.1338], ["Si", 0.6236, 0.1264, 0.1338], ["Si", 0.8764, 0.3736, 0.1338], ["Si", 0.6236, 0.6264, 0.1338], ["Si", 0.8764, 0.8736, 0.1338], ["Si", 0.0014, 0.0012, 0.0869], ["Si", 0.2598, 0.241, 0.0887], ["Si", 0.0026, 0.499, 0.0897], ["Si", 0.2465, 0.7514, 0.0898], ["Si", 0.5104, 0.9931, 0.0912], ["Si", 0.7453, 0.2485, 0.0868], ["Si", 0.4942, 0.5037, 0.0904], ["Si", 0.7544, 0.7459, 0.0916], ["Ge", 0.1275, 0.3637, 0.0447], ["Si", 0.3965, 0.1169, 0.0462], ["Ge", 0.1247, 0.8697, 0.0405], ["Si", 0.3732, 0.631, 0.0457], ["Ge", 0.6026, 0.3739, 0.0427], ["Si", 0.8738, 0.1225, 0.0403], ["Ge", 0.6291, 0.8616, 0.0451], ["Si", 0.891, 0.6413, 0.047], ["Si", 0.9734, 0.2783, 0.0005], ["Ge", 0.2892, 0.9734, 0.0027], ["Si", 0.0043, 0.7512, 0.9907], ["Ge", 0.2243, 0.522, 0.0022], ["Si", 0.4855, 0.2444, 0.9929], ["Ge", 0.7763, 0.9607, 0.9976], ["Si", 0.4864, 0.7584, 0.9997], ["Ge", 0.7594, 0.5043, 0.0114], ["O", 0.3238, 0.8248, 0.8541], ["Al", 0.8569, 0.9592, 0.7361], ["O", 0.9267, 0.0697, 0.7009], ["O", 0.779, 0.663, 0.7207], ["O", 0.6996, 0.0256, 0.7424], ["O", 0.168, 0.1373, 0.6582], ["O", 0.8105, 0.8342, 0.8928], ["Hf", 0.3373, 0.4515, 0.887], ["O", 0.9478, 0.1949, 0.8585], ["O", 0.1845, 0.379, 0.8449], ["Al", 0.9392, 0.2998, 0.5958], ["Al", 0.2248, 0.7283, 0.8263], ["Al", 0.9491, 0.7996, 0.8109], ["O", 0.3362, 0.6715, 0.7787], ["Al", 0.0247, 0.1618, 0.9098], ["O", 0.7583, 0.2364, 0.7962], ["Al", 0.8093, 0.423, 0.6781], ["Al", 0.2062, 0.2608, 0.6105], ["Al", 0.4605, 0.5621, 0.7909], ["O", 0.3652, 0.211, 0.805], ["O", 0.0104, 0.3459, 0.5444], ["O", 0.7522, 0.5301, 0.952], ["O", 0.1698, 0.8357, 0.7847], ["Al", 0.7239, 0.0743, 0.7999], ["Al", 0.4369, 0.2926, 0.5831], ["O", 0.6057, 0.2563, 0.8626], ["O", 0.1575, 0.641, 0.6153], ["Hf", 0.0517, 0.5081, 0.8305], ["O", 0.4762, 0.9227, 0.4809], ["O", 0.1445, 0.5161, 0.769], ["O", 0.1747, 0.1678, 0.892], ["O", 0.994, 0.5093, 0.9016], ["O", 0.554, 0.3839, 0.5662], ["Al", 0.3842, 0.7929, 0.7305], ["O", 0.8716, 0.8826, 0.4628], ["O", 0.209, 0.6039, 0.8709], ["Al", 0.5335, 0.7459, 0.5989], ["O", 0.597, 0.7548, 0.6521], ["Hf", 0.5078, 0.0461, 0.7453], ["O", 0.2032, 0.5242, 0.5338], ["Al", 0.9922, 0.0622, 0.8282], ["Al", 0.7617, 0.5497, 0.6026], ["O", 0.6926, 0.9963, 0.951], ["Hf", 0.6085, 0.6101, 0.7007], ["O", 0.0002, 0.278, 0.9476], ["O", 0.1023, 0.618, 0.4606], ["Al", 0.7101, 0.2913, 0.7447], ["O", 0.0322, 0.7477, 0.6862], ["O", 0.4239, 0.6395, 0.7076], ["O", 0.8541, 0.6587, 0.629], ["Al", 0.314, 0.1519, 0.9227], ["O", 0.5246, 0.9017, 0.5796], ["O", 0.7828, 0.5029, 0.5443], ["Al", 0.774, 0.5861, 0.7743], ["Al", 0.4069, 0.2853, 0.756], ["O", 0.9332, 0.1471, 0.6236], ["Al", 0.9595, 0.8811, 0.9087], ["Al", 0.1581, 0.1066, 0.5208], ["O", 0.997, 0.9118, 0.8504], ["Al", 0.7111, 0.9617, 0.8978], ["O", 0.0907, 0.3649, 0.6224], ["O", 0.5496, 0.6868, 0.9604], ["O", 0.3937, 0.8597, 0.9801], ["O", 0.7742, 0.26, 0.6905], ["Al", 0.0695, 0.0545, 0.6183], ["Al", 0.8736, 0.7263, 0.6787], ["O", 0.1484, 0.0983, 0.8119], ["O", 0.2849, 0.0175, 0.5313], ["O", 0.1141, 0.9067, 0.6206], ["O", 0.2563, 0.7527, 0.5072], ["O", 0.3726, 0.3784, 0.4623], ["O", 0.5565, 0.0642, 0.8076], ["O", 0.6324, 0.644, 0.575], ["O", 0.9253, 0.4384, 0.4721], ["O", 0.2865, 0.3159, 0.5636], ["Al", 0.0736, 0.1348, 0.7097], ["O", 0.2471, 0.0372, 0.9538], ["Al", 0.6505, 0.8904, 0.6784], ["O", 0.8805, 0.0305, 0.7889], ["O", 0.6155, 0.1156, 0.4607], ["O", 0.7476, 0.0703, 0.8586], ["O", 0.6808, 0.0313, 0.6461], ["O", 0.5953, 0.8671, 0.8705], ["Al", 0.3342, 0.1334, 0.6685], ["O", 0.9649, 0.028, 0.9268], ["O", 0.8053, 0.8718, 0.6885], ["O", 0.8936, 0.5016, 0.8006], ["Al", 0.4786, 0.1714, 0.847], ["O", 0.5337, 0.8709, 0.7189], ["O", 0.5444, 0.5355, 0.49], ["O", 0.041, 0.0373, 0.493], ["O", 0.2483, 0.5129, 0.9435], ["O", 0.9531, 0.8381, 0.7551], ["O", 0.7359, 0.4465, 0.7341], ["O", 0.7982, 0.7321, 0.8106], ["O", 0.9657, 0.4825, 0.6903], ["Al", 0.5482, 0.0371, 0.6107], ["O", 0.3921, 0.443, 0.7554], ["O", 0.3791, 0.7231, 0.5785], ["Al", 0.0784, 0.4292, 0.727], ["Al", 0.229, 0.226, 0.8412], ["Al", 0.1161, 0.6074, 0.9223], ["Al", 0.8813, 0.4279, 0.932], ["Al", 0.7793, 0.2349, 0.8558], ["O", 0.5175, 0.4495, 0.9216], ["O", 0.3539, 0.1631, 0.7229], ["Al", 0.286, 0.5558, 0.7341], ["O", 0.5577, 0.2409, 0.7436], ["O", 0.5962, 0.2281, 0.9586], ["O", 0.4418, 0.0288, 0.6534], ["O", 0.3585, 0.2573, 0.6337], ["O", 0.0543, 0.6882, 0.8264], ["Al", 0.2435, 0.6476, 0.5617], ["O", 0.3682, 0.2689, 0.8805], ["Al", 0.6639, 0.5932, 0.5211], ["O", 0.6038, 0.6021, 0.7717], ["O", 0.2447, 0.7966, 0.6984], ["O", 0.8549, 0.4156, 0.6222], ["O", 0.6713, 0.5039, 0.6547], ["Al", 0.8618, 0.3776, 0.5192], ["Al", 0.221, 0.9871, 0.7793], ["Al", 0.0858, 0.5113, 0.6473], ["O", 0.7217, 0.7115, 0.4899], ["O", 0.0805, 0.2746, 0.733], ["O", 0.8085, 0.2609, 0.563], ["O", 0.0896, 0.613, 0.9839], ["O", 0.4231, 0.0571, 0.8856], ["O", 0.1362, 0.0005, 0.7304], ["O", 0.1287, 0.1454, 0.5763], ["Al", 0.8152, 0.1235, 0.663], ["O", 0.3673, 0.9392, 0.7635], ["O", 0.1925, 0.2477, 0.491], ["Al", 0.7127, 0.7481, 0.859], ["O", 0.8879, 0.8473, 0.978], ["Al", 0.6153, 0.3231, 0.914], ["O", 0.0458, 0.7594, 0.9331], ["Al", 0.102, 0.8346, 0.7309], ["Al", 0.1658, 0.376, 0.5307], ["Al", 0.6128, 0.5797, 0.9262], ["O", 0.4339, 0.5156, 0.8419], ["Al", 0.1511, 0.7765, 0.6488], ["O", 0.6578, 0.6142, 0.8751], ["Al", 0.6563, 0.272, 0.5497], ["Hf", 0.385, 0.8798, 0.5315], ["O", 0.5443, 0.1613, 0.5747], ["O", 0.3611, 0.2592, 0.9649], ["Al", 0.4411, 0.9045, 0.8727], ["O", 0.7223, 0.2971, 0.4937], ["O", 0.1964, 0.4963, 0.6904], ["O", 0.7798, 0.3359, 0.902], ["O", 0.8786, 0.3951, 0.992]]}, "definitions": "The barrier for holes is the channel's valence edge less the insulator's, and that for electrons is the insulator's conduction edge less the channel's. By our own rule, the glass's valence edge passes over one filled level for every 20 anions, which in oxides usually puts it 0.2 to 0.7 eV under the highest, and with nitrogen can put it further. Its conduction edge passes over up to as many empty levels that are spread over fewer than ten atoms.", "notes_on_the_results": {"why_null": "On silicon, melts by this potential put the conduction edges of Al₂O₃, AlN and ZrO₂ 0.9 to 1.7 eV below those from internal photoemission. Si₃Ge wasn't compared, but its faces are mostly silicon, so its barriers are left null too where the cations are mostly Al or mostly Zr."}, "run_times": ["r²SCAN and HSE06 on the channel's crystal in our DFT code (8 atoms): 120 s on 16 vCPUs (Intel Xeon).", "melt, quench and vibrations of the glass with PET-MAD, 6 runs (120 atoms): 1,011 to 3,952 s each on 4 vCPUs (AMD EPYC, Intel Xeon).", "r²SCAN relaxation of the glass in our DFT code, 6 runs (120 atoms): 106 to 282 s each on 16 vCPUs (AMD EPYC, Intel Xeon).", "levels of the glass in our DFT code, once with HSE06 and twice with dielectric-dependent PBE0, 6 runs (120 atoms): 231 to 403 s each on 16 vCPUs (AMD EPYC, Intel Xeon).", "melt and quench of the insulator on the channel with PET-MAD, 10 runs (239 atoms): 522 to 1,319 s each on 16 vCPUs (AMD EPYC, Intel Xeon).", "r²SCAN relaxation of the stack in our DFT code, 10 runs (239 atoms): 131 to 323 s each on 16 vCPUs (AMD EPYC, Intel Xeon)."]}